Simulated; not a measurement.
{"formula": "Na7PaS6", "space_group": "R3", "property": "band gap", "method": {"name": "HSE06, without phonons or spin–orbit coupling, but for the values that name the coupling", "program": "dft", "known_error": "In our three tests on gaps that end in an empty f level, HSE06 without spin–orbit coupling lay 0 to 1.1 eV above the measured optical gap."}, "notes": ["HSE06's band edges were sought on its k-mesh, at points where the ground state's bands lie at or near their edges, and where its own levels pointed to a narrower gap. So a place that symmetry doesn't fix is usually taken from those bands, and is only rough.", "The change that spin–orbit coupling makes to the gap is from HSE06 made self-consistent with it.", "Coordinates of k are in the reciprocal axes of the conventional cell.", "The remaining notes are on the crystal's structure and ground state.", "Few compounds of Pa have been made, so a missing competing phase is likelier than usual."], "values": {"band_gap_eV": 3.35, "gap_type": "indirect, but nearly direct", "valence_top_at": "near k = (0.06, 0.37, 0.6)", "conduction_bottom_at": "Γ", "least_direct_gap_eV": 3.37, "least_direct_gap_at": "near k = (0.07, 0.34, 0.56)", "band_gap_with_spin_orbit_eV": 3.17, "least_direct_gap_with_spin_orbit_eV": 3.19}, "structure": {"cell": {"a": 7.846, "c": 19.103}, "sites": [["Na", "3a", 0, 0, 0], ["Na", "9b", 0.0104, 0.388, 0.4508], ["Na", "9b", 0.0164, 0.7356, 0.568], ["Pa", "3a", 0, 0, 0.3419], ["S", "9b", 0.0545, 0.6725, 0.086], ["S", "9b", 0.0636, 0.3608, 0.9318]], "relaxed_in": "r²SCAN", "starting_structure": "a calculated one from the Alexandria database"}, "ground_state": {"method": "r²SCAN", "program": "dft", "energy_above_hull_meV_per_atom": 51, "band_gap_eV": 2.24, "band_gap_with_spin_orbit_eV": 2.09, "magnetic_order": "none"}, "run_times": {"this_property": ["HSE06 single point with band energies, 2 runs (14 atoms): 41 s (16 k-points, bands at 4 k-points) and 60 s (3×3×3 k-mesh, bands at 5 k-points) on 16 vCPUs (Intel Xeon).", "HSE06+SOC single point with band energies (14 atoms, 16 k-points, bands at 4 k-points): 3.9 min on 16 vCPUs (Intel Xeon).", "Together these used 89 vCPU-minutes."]}}